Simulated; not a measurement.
{"material": "amorphous Ge₃₉Te₃₂Se₂₉", "nominal_atomic_percent": {"Ge": 39.0, "Se": 29.0, "Te": 32.0}, "how_its_cells_were_made": "A learned potential (a NEP) cooled 6 melts of about 100 atoms (starting temperature 1200 K) at 0.7 K/ps, under 0.3 GPa, and another, PET-MAD, annealed them. VASP, in r²SCAN+rVV10 without spin, then relaxed each glass's atoms and volume at 0 K. The melts were cooled under a load, which was chosen to bring six trial glasses near their measured densities. So fast a quench leaves more disorder than a real glass has, and the composition may really crystallise or unmix.", "cell": "Number 2 of 6. One cell's values scatter about the glass's.", "atoms_in_the_cell": {"Ge": 39, "Se": 29, "Te": 32}, "structure": {"method": "A learned potential's quench, last relaxed in r²SCAN+rVV10 by our DFT code.", "cubic_cell_side_angstrom": 14.612, "positions_angstrom": {"Ge": [[2.25, 3.59, 8.93], [9.56, 1.84, 6.34], [9.7, 6.15, 8.01], [8.01, 0.13, 9.16], [2.09, 10.74, 12.88], [11.29, 12.14, 1.37], [14.46, 7.44, 12.96], [13.11, 9.23, 5.79], [5.72, 11.23, 12.22], [4.32, 10.29, 4.81], [7.95, 7.78, 13.91], [11.2, 1.82, 1.01], [8.21, 4.91, 1.65], [13.75, 5.29, 5.3], [1.11, 6.17, 11.24], [3.92, 14.13, 12.55], [12.76, 7.13, 9.09], [9.61, 12.92, 14.14], [9.66, 2.73, 10.43], [2.0, 0.22, 9.52], [14.12, 2.28, 7.18], [5.72, 4.02, 3.46], [1.9, 10.9, 4.81], [3.47, 5.55, 0.39], [7.43, 10.85, 1.78], [14.5, 5.49, 1.42], [9.84, 11.36, 5.06], [3.56, 6.02, 11.39], [10.71, 3.17, 3.24], [2.01, 13.74, 2.73], [10.85, 1.6, 12.32], [1.3, 12.86, 6.17], [6.83, 10.02, 6.86], [4.87, 8.09, 11.45], [7.04, 8.38, 10.18], [3.79, 1.31, 1.14], [12.55, 13.39, 5.3], [14.37, 9.95, 9.48], [6.63, 3.52, 7.52]], "Se": [[1.64, 14.47, 11.88], [3.71, 1.86, 9.58], [7.16, 10.56, 9.15], [12.61, 1.32, 5.7], [0.9, 9.04, 5.9], [13.85, 12.44, 7.19], [3.72, 3.53, 2.12], [12.27, 7.1, 4.97], [6.5, 6.15, 2.74], [14.31, 0.91, 9.14], [8.82, 9.32, 5.74], [3.9, 12.1, 13.94], [1.28, 4.49, 14.4], [12.28, 9.45, 8.1], [4.39, 4.47, 12.91], [10.38, 12.97, 6.66], [1.75, 2.93, 6.65], [0.98, 0.05, 4.65], [7.26, 12.33, 14.46], [8.85, 4.33, 6.48], [10.43, 1.28, 8.68], [7.25, 6.68, 8.58], [12.92, 6.67, 0.02], [10.38, 5.43, 2.42], [9.34, 0.85, 14.14], [12.95, 4.4, 7.34], [0.99, 7.11, 2.83], [5.09, 1.19, 13.77], [4.95, 4.05, 5.64]], "Te": [[5.4, 8.37, 13.99], [4.61, 14.15, 2.84], [12.75, 10.49, 14.44], [9.1, 8.85, 1.41], [12.61, 14.37, 1.85], [11.9, 10.47, 3.67], [0.91, 7.46, 8.94], [8.97, 8.9, 11.82], [12.48, 3.07, 13.65], [6.94, 0.91, 6.74], [1.09, 11.33, 2.39], [4.05, 5.43, 8.9], [12.76, 8.77, 11.4], [3.14, 13.05, 7.98], [7.19, 2.24, 10.7], [1.68, 5.56, 4.78], [4.95, 10.08, 2.27], [5.51, 13.52, 10.66], [3.41, 10.12, 10.62], [0.3, 3.79, 10.68], [12.13, 14.06, 11.64], [9.94, 12.44, 11.57], [8.41, 5.24, 13.7], [5.02, 8.26, 6.33], [5.74, 12.17, 5.89], [13.5, 3.62, 3.13], [8.46, 12.7, 3.28], [14.42, 12.13, 12.96], [1.27, 0.74, 0.84], [10.56, 5.09, 10.42], [1.82, 8.58, 14.31], [7.61, 2.47, 2.52]]}}, "density": {"method": "The volume that VASP's r²SCAN+rVV10 gave after the learned potential's quench.", "known_error": "It was about 4% under the measured density in 32 chalcogenide glasses and films.", "g_per_cm3": 4.9}, "thermal_conductivity": {"method": "Calculated by the harmonic theory of Allen and Feldman, in r²SCAN+rVV10 without spin, by our plane-wave PAW DFT code. That relaxed the cell's atoms again at its volume, to 0.003 eV/Å, and found its force constants by perturbation theory, at 300 eV and Γ. They were interpolated to 4×4×4 wavevectors, with the long-ranged forces of the Born charges. A mode's diffusivity sums its couplings to the others by the heat flux, and we gave that sum's delta function a Gaussian's standard deviation of 0.35 meV, which is four spacings of the lower half of the modes. The modes have Bose–Einstein statistics, and the structure is frozen at every temperature. Anharmonicity, the long free paths of sound waves, any electrons' heat and a film's interfaces are left out.", "known_error": "It usually reads low, and it failed its check on changes. For about 35 chalcogenide glasses and films at room temperature, it gave a median of about 0.75 of the measured value, and 0.6 to 1.15 for eight in ten. Most bulk selenides read about 0.7, as did Ge₂Sb₂Te₅, the best-measured film, while one laboratory's films and two Te-rich glasses mostly read high. It followed the changes among bulk Ge–Ga–Se glasses, but among like tellurides it did worse than assuming none. Other temperatures are unchecked, and many such glasses soften or crystallise below 600 K.", "at_300_k_w_per_m_k": 0.149, "along_x_y_and_z_at_300_k_w_per_m_k": [0.146, 0.138, 0.164], "by_temperature_w_per_m_k": {"100 K": 0.137, "150 K": 0.144, "200 K": 0.147, "250 K": 0.148, "300 K": 0.149, "400 K": 0.15, "500 K": 0.151, "600 K": 0.151}}, "dielectric_response": {"method": "Perturbation theory in r²SCAN+rVV10 by our DFT code, on one shifted k-point, with the ions' part from the harmonic modes at Γ. One soft mode can dominate that part in a cell.", "known_error": "These weren't checked against measurements, and defect levels in a quenched cell's gap can inflate them. In 99 chalcogenide cells the electronic constant was a median 6% above that of a method in VASP, and the static one 9%. In this cell, the program warned that the k-points may be too few for this response.", "electronic_dielectric_constant": 11.6, "static_dielectric_constant": 19.6, "mean_born_charges_e": {"Ge": 2.15, "Se": -1.85, "Te": -0.94}}, "run_times": ["r²SCAN+rVV10 relaxation, perturbation theory with a field and Allen–Feldman sums in our DFT code (100 atoms): 1,289 s on 16 vCPUs (AMD EPYC)."]}